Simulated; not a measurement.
{"formula": "Na2MoO4", "space_group": "Fd-3m", "property": "relaxed structure and ground state", "method": {"name": "BEEF-vdW", "program": "VASP 6.6.1", "in_general": "The crystal is relaxed with density functional theory in VASP, a plane-wave PAW code, using BEEF-vdW, a nonlocal van der Waals functional that was trained on molecules, solids and surfaces, with spin. DFT starts from a learned potential's guess (PET-MAD or PET-OMat) where that lies near the starting structure, and from the starting structure too where the guess goes far. A few collinear magnetic orders are tried wherever a moment survives, and the relaxation keeps the starting symmetry unless such an order lowers it. All this is at 0 K, for perfectly ordered crystals, without zero-point energy, spin–orbit coupling or a Hubbard U. VASP gives the energies, forces and stresses, and our own optimiser moves the atoms and the cell, with the stress corrected for the finite cutoff."}, "values": {"volume_Å3_per_atom": 14.13, "density_g_per_cm3": 3.46, "formation_energy_eV_per_atom": -2.131, "band_gap_eV": 4.32, "least_direct_gap_eV": 4.34, "magnetic_order": "none"}, "structure": {"origin_choice": 2, "cell": {"a": 9.249}, "sites": [["Na", "16c", 0, 0, 0], ["Mo", "8b", 0.375, 0.375, 0.375], ["O", "32e", 0.2634, 0.2634, 0.2634]], "relaxed_in": "BEEF-vdW", "starting_structure": "a measured one from the Crystallography Open Database", "before_relaxation": {"space_group": "Fd-3m", "origin_choice": 2, "cell": {"a": 9.109}, "sites": [["Na", "16c", 0, 0, 0], ["Mo", "8b", 0.375, 0.375, 0.375], ["O", "32e", 0.2627, 0.2627, 0.2627]]}}, "measured": ["Measured at 298 K: a = 9.109 Å (Fortes, Acta Crystallographica E, 2015; COD 2240655). The relaxed volume is 4.7% larger. In the measured cell, the relaxed fractional coordinates put every atom within 0.02 Å of its measured place."], "notes_on_the_results": {"notes": ["Relaxed Na₂MoO₄: space group Fd-3m, 14 atoms in the primitive cell, 14.13 Å³ per atom, 3.46 g/cm³", "Neighbours: Na has 6 O at 2.44 Å [NaO₆ octahedron, angles 84 to 96°]. Mo has 4 O at 1.79 Å [MoO₄ tetrahedron]. O has 1 Mo at 1.79 Å and 3 Na at 2.44 Å. The shortest Na–Na distance is 3.27 Å and Na–Mo 3.83 Å.", "Formation energy: −2.131 eV per atom, from bcc Na (space group Im-3m), bcc Mo (space group Im-3m) and O₂ molecules.", "Magnetism: no moments survive from a start with parallel spins.", "Band gap (BEEF-vdW): 4.32 eV, indirect, from Γ to a point near k = (0.48, 0, 0). The least direct gap is 4.34 eV, at Γ. Here k is in the reciprocal axes of the conventional cell."]}, "run_times": {"this_calculation": ["VASP, BEEF-vdW single point, 2 runs (14 atoms): 49 s (5×5×5 k-mesh) and 63 s (3×3×3 k-mesh, spin-polarised, light settings) on 16 vCPUs (AMD EPYC).", "The learned potential PET-OMat, finite-difference Hessian to precondition DFT's relaxation (14 atoms): 15 s on 4 vCPUs (AMD EPYC).", "VASP, BEEF-vdW relaxation (14 atoms, 3×3×3 k-mesh, 4 steps): 1.7 min on 16 vCPUs (AMD EPYC).", "VASP, BEEF-vdW single point with band energies (14 atoms, 4×4×4 k-mesh, bands at 41 k-points): 75 s on 16 vCPUs (AMD EPYC).", "Together these used 78 vCPU-minutes."]}}